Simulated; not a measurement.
{"formula": "SrCaI4", "space_group": "P2/m", "property": "relaxed structure and formation energy", "method": {"name": "r²SCAN+rVV10", "program": "our DFT code", "known_error": "On layered crystals in our tests, it missed measured formation enthalpies by 0.08 eV per atom and volumes by 1.9% on average. Its competing phases and elements may have used any of our builds. Put on one zero, their energies agreed within 0.13 meV per atom in nine of ten, but about one magnetic run in fifty ended in another state."}, "notes": ["A learned potential took the relaxation's first steps, and DFT finished it. No distortion of lower symmetry was looked for, except any that an order of spins or orbitals brings, so the crystal may be unstable against one.", "The values with spin–orbit coupling rest on a further run, with no atom moved. All the others leave it out. In our tests on six compounds, our DFT code and VASP differed by 0.01 eV per atom on average in the coupling's effect on the formation energy.", "The hull is built from a list of measured and predicted phases of these elements, in the same method. Most of those were relaxed by a learned potential and then loosely by DFT, which in a few left the potential's cell as it was.", "A label such as I1 counts that element's sites, in the structure's order.", "The formation energy is relative to fcc Sr (ferromagnetic in r²SCAN+rVV10, unlike the real metal; the moments lower that metal by about 8 meV per Sr atom), fcc Ca and solid I₂.", "The gap of a halide in r²SCAN+rVV10 is typically 25 to 35% too narrow, by our tests.", "With spin–orbit coupling a gap in r²SCAN+rVV10 is usually too narrow, so it needn't be nearer the real one than the gap without."], "structure": {"cell": {"a": 7.471, "b": 4.605, "c": 8.012, "beta": 110.67}, "sites": [["Sr", "1a", 0, 0, 0], ["Ca", "1f", 0, 0.5, 0.5], ["I", "2m", 0.2528, 0, 0.7387], ["I", "2n", 0.2574, 0.5, 0.2645]], "relaxed_in": "r²SCAN+rVV10", "before_relaxation": {"source": "a calculated one from the Alexandria database", "space_group": "P2/m", "cell": {"a": 8.065, "b": 4.691, "c": 8.161, "beta": 109.76}, "sites": [["Sr", "1a", 0, 0, 0], ["Ca", "1f", 0, 0.5, 0.5], ["I", "2m", 0.2306, 0, 0.7324], ["I", "2n", 0.2359, 0.5, 0.2587]]}}, "values": {"formation_energy_eV_per_atom": -1.884, "energy_above_hull_meV_per_atom": 12, "cohesive_energy_eV_per_atom": 3.55, "band_gap_eV": 3.89, "gap_is_direct": false, "least_direct_gap_eV": 3.91, "density_g_per_cm3": 4.09, "volume_Å3_per_atom": 42.99, "magnetic_order": "none", "formation_energy_with_spin_orbit_eV_per_atom": -1.865, "band_gap_with_spin_orbit_eV": 3.62, "least_direct_gap_with_spin_orbit_eV": 3.65, "dimensions_of_bonding": 2, "is_polar": false, "nearest_neighbours_Å": {"Ca–I": 3.13, "Sr–I": 3.26}, "neighbours": {"Sr": "6 I (4 at 3.26 and 2 at 3.28 Å) [SrI₆ octahedron, angles 86 to 94°]", "Ca": "6 I (2 at 3.13 and 4 at 3.16 Å) [CaI₆ octahedron, angles 86 to 94°]", "I1": "2 Ca at 3.16 Å and 1 Sr at 3.28 Å", "I2": "1 Ca at 3.13 Å and 2 Sr at 3.26 Å"}, "lowest_mixture_of_other_formulas": [{"formula": "CaI2", "space_group": "P-3m1", "share_of_atoms": 0.5, "formation_energy_eV_per_atom": -1.849, "structure_is_from": "the Materials Project"}, {"formula": "SrI2", "space_group": "Pnma", "share_of_atoms": 0.5, "formation_energy_eV_per_atom": -1.944, "structure_is_from": "the Materials Project"}], "energy_above_that_mixture_meV_per_atom": 12}, "notes_on_the_results": {"notes": ["Through its 6 I, Sr shares edges with 2 Sr and 4 Ca. Through its 6 I, Ca shares edges with 4 Sr and 2 Ca.", "The strongest bonds, judged by their lengths, form layers, and the shortest contact between those is I–I at 4.21 Å.", "Another structure of this formula, one from the Materials Project in space group P2/m too, lies 1 meV per atom below the crystal, which counts as a tie, and has nearly the same volume.", "No moments survive from a start with parallel spins.", "The band gap is indirect, from Γ to the zone-boundary point k = (0.5, 0.5, −0.5). The least direct gap lies at Γ. Here k is in the reciprocal axes of the conventional cell."]}, "run_times": {"relaxation_and_ground_state": ["The learned potential PET-MAD, first guess at the structure, which DFT may not use (6 atoms): 8 s on 4 vCPUs (Intel Xeon).", "Our DFT code, r²SCAN+rVV10 single point, 2 runs (6 atoms): 9 s (32 k-points) and 15 s (36 k-points, spin-polarised) on 4 vCPUs (Intel Xeon).", "Our DFT code, r²SCAN+rVV10 relaxation (6 atoms, 36 k-points, 6 steps): 17 s on 4 vCPUs (Intel Xeon).", "Our DFT code, r²SCAN+rVV10 relaxation (6 atoms, 150 k-points, 2 steps): 8 s on 16 vCPUs (Intel Xeon).", "Our DFT code, r²SCAN+rVV10 single point with band energies (6 atoms, 36 k-points, bands at 96 k-points): 8 s on 16 vCPUs (Intel Xeon).", "Our DFT code, r²SCAN+rVV10 single point with band energies (6 atoms, 36 k-points, bands at 21 k-points): 14 s on 4 vCPUs (Intel Xeon).", "Our DFT code, r²SCAN+rVV10+SOC single point with band energies, 2 runs (6 atoms, 32 k-points): 12 s (bands at 13 k-points) and 15 s (with a search for the band edges over many further k-points) on 16 vCPUs (Intel Xeon).", "Together these used 16 vCPU-minutes."]}}